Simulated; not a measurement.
{"material": "amorphous Bi₅₄La₂₆Hf₂₀ oxide", "family": "optical oxide films and glasses", "design": {"base": "Bi", "second": "Hf", "second_percent": 20, "third": "La", "third_percent": 26, "fourth": null, "fourth_percent": 0}, "nominal_atomic_percent": {"Bi": 20.77, "Hf": 7.69, "La": 10.0, "O": 61.54}, "method": "One cell of this glass, which learned potentials quenched from the melt and DFT then relaxed. One cell's values scatter about the glass's. Springs kept the hot anions from pairing. So fast a quench leaves more disorder than a real glass has, and the composition may really crystallise or unmix. VASP then calculated the cells in r²SCAN+rVV10 at one k-point, without spin. A cell counts as relaxed if no force is over 0.15 eV/Å. A learned potential proposes how the ions follow a strain or a field, and directions in which it slides are pinned. That can leave one cell's modulus a fifth too high. The moduli are Voigt's averages, an upper bound. Neighbours are counted within 1.32 times the cation's usual distance to its three nearest anions, and their means are over the cations. The mean bond length averages each kind of bond's median. The formation energy is from the elements' crystals and molecules, whose runs had their own cutoff and k-meshes, with no correction. ε∞ and the Born charges are plain r²SCAN's. ε∞ and the Born charges are from our DFT code, by perturbation theory on a 3×3×3 mesh, and the ions' part of κ from its r²SCAN+rVV10 forces at one k-point. For the charges and the ions' part, our DFT code first relaxed each cell's atoms and volume again, in r²SCAN+rVV10. ε∞, the other values and any relaxed structure shown are of the cells as VASP had relaxed them. The spectrum is VASP's r²SCAN+U, with a U of 3 eV on La's 4f shell, in Dudarev's form. It is of independent electrons on a 2×2×2 mesh, with the empty bands raised by HSE06's shift from r²SCAN+U's levels. Tauc's line is fitted where α is 30,000 to 200,000 per cm, and no gap is given where it ends well below the cells' lowest transitions. The index is at 633 nm, from our DFT code's ε∞, with that spectrum's dispersion.", "check_against_measurements": {"summary": "Against measurements on dense films and bulk glasses of oxides and oxynitrides, this method's mean error, and its root-mean-square error in a change, were: density 1% low and 5% (45 cases); Young's modulus 18% low and 21% (29 cases); index 1% high and 3% (34 cases); dielectric constant κ 3% low and 37% (76 cases); Tauc gap 13% low and 23% (31 cases, and 1 with no value). Over amorphous materials of all sorts, they were 1% high and 2% for 50 bond lengths, and 1% high and 13% for 53 coordination numbers. No formation energy or thermal conductivity was compared. Those cases had ε∞, the Born charges and the forces from VASP, so the index and κ with our DFT code's haven't been compared with measurements. Those cases had no U on La, so the Tauc gap and the index with it haven't been compared with measurements.", "properties": {"density": {"bar": "met", "least_change_taken_as_resolved": "12%"}, "Young's modulus": {"bar": "missed, with an error in a change of 21% (23% among films), against a bar of 11% and 64% for predicting no change", "least_change_taken_as_resolved": "26%"}, "refractive index": {"bar": "missed, with an error in a change of 4.1% among films, against a bar of 3.5% and 19% for predicting no change", "least_change_taken_as_resolved": "7%"}, "dielectric constant κ": {"bar": "missed, with an error in a change of 37% (45% among films), against a bar of 15% and 90% for predicting no change", "least_change_taken_as_resolved": "57%"}, "Tauc gap": {"bar": "missed, with an error in a change of 23%, against a bar of 9% and 39% for predicting no change", "least_change_taken_as_resolved": "26%"}, "mean bond length": {"bar": "missed, with an error in a change of 2.7% among films, against a bar of 2% and 22% for predicting no change", "least_change_taken_as_resolved": "4%"}, "mean coordination number": {"bar": "missed, with an error in a change of 13% (15% among films), against a bar of 10% and 69% for predicting no change", "least_change_taken_as_resolved": "17%"}}}, "atoms_in_the_cell": {"Bi": 22, "Hf": 8, "La": 10, "O": 64}, "density_g_per_cm3": 7.862, "youngs_modulus_gpa": 58.361, "mean_coordination": 5.65, "mean_bond_length_angstrom": 2.284, "formation_energy_ev_per_atom": -2.427, "static_dielectric_constant": 23.846, "refractive_index": 2.228, "tauc_gap_ev": 3.296, "bulk_modulus_gpa": 49.757, "shear_modulus_gpa": 22.369, "electronic_dielectric_constant": 4.682, "hse06_gap_between_levels_at_gamma_ev": 3.383, "failures": [], "structure_from_the_learned_potential": {"cubic_cell_side_angstrom": 12.35, "positions_angstrom": {"Bi": [[10.223, 7.381, 0.427], [4.701, 3.946, 9.183], [10.871, 9.0, 3.682], [7.739, 6.912, 3.581], [10.895, 6.972, 6.485], [4.672, 6.79, 11.736], [2.23, 9.132, 7.056], [10.561, 1.183, 8.781], [4.572, 12.181, 2.266], [11.371, 2.59, 5.794], [1.382, 0.156, 5.212], [9.451, 11.932, 1.659], [3.325, 10.165, 11.838], [0.323, 11.776, 10.912], [8.361, 0.515, 5.269], [0.916, 5.758, 3.843], [8.404, 6.974, 9.58], [6.648, 0.931, 11.085], [1.15, 4.688, 0.037], [4.882, 4.587, 2.751], [1.106, 11.428, 2.048], [2.001, 6.477, 9.458]], "Hf": [[7.408, 11.771, 8.104], [1.425, 8.117, 1.438], [7.934, 4.983, 12.279], [2.212, 4.282, 6.879], [10.049, 2.367, 12.21], [9.231, 10.862, 10.774], [7.963, 8.743, 6.719], [4.864, 10.999, 6.028]], "La": [[5.519, 9.339, 9.255], [5.302, 6.15, 6.335], [7.777, 2.627, 2.484], [11.092, 10.494, 7.314], [7.177, 9.16, 0.883], [5.21, 2.421, 5.695], [8.053, 3.471, 8.446], [2.864, 0.278, 8.439], [4.217, 8.775, 3.228], [11.271, 4.628, 9.712]], "O": [[9.143, 8.597, 2.475], [7.197, 5.115, 10.377], [7.973, 10.135, 9.352], [6.455, 0.134, 6.188], [5.003, 10.984, 4.05], [1.049, 2.778, 6.095], [6.274, 2.363, 9.574], [10.332, 0.259, 11.79], [9.651, 8.252, 7.885], [8.138, 6.787, 0.727], [6.49, 4.462, 1.315], [9.296, 5.461, 8.397], [9.45, 9.073, 11.728], [9.716, 5.885, 11.187], [3.486, 2.707, 7.954], [2.218, 7.258, 3.298], [0.093, 11.342, 4.018], [6.022, 4.171, 7.403], [3.403, 7.784, 0.755], [2.557, 0.083, 3.283], [7.896, 2.248, 12.187], [1.275, 11.028, 6.884], [11.541, 6.957, 4.171], [9.36, 7.944, 5.344], [2.261, 11.187, 10.157], [0.568, 6.253, 1.351], [5.332, 2.643, 3.285], [3.852, 7.765, 10.056], [8.285, 0.232, 9.89], [9.972, 1.606, 1.799], [0.483, 0.814, 9.332], [9.75, 2.766, 10.143], [3.792, 4.268, 5.508], [7.69, 2.469, 4.922], [11.948, 8.915, 1.87], [3.769, 10.419, 7.851], [9.33, 4.002, 0.931], [1.286, 5.804, 5.925], [11.345, 0.603, 6.441], [0.349, 6.012, 10.994], [10.754, 3.096, 7.707], [6.111, 8.439, 11.367], [3.758, 0.331, 6.197], [1.398, 9.445, 12.208], [6.796, 7.514, 7.945], [3.692, 9.212, 5.551], [11.783, 3.374, 11.817], [7.766, 0.261, 2.776], [6.367, 10.066, 7.081], [2.943, 5.295, 10.956], [6.138, 5.298, 4.245], [8.532, 1.127, 7.463], [6.765, 7.886, 5.239], [11.045, 10.835, 9.721], [5.679, 11.872, 9.09], [5.067, 10.277, 1.438], [8.829, 10.699, 6.736], [8.054, 11.346, 0.088], [2.209, 9.742, 2.487], [2.937, 11.905, 0.656], [3.561, 5.634, 7.938], [12.125, 8.663, 6.534], [6.156, 7.714, 2.48], [1.07, 4.656, 8.557]]}}, "structure_relaxed_by_dft": {"cubic_cell_side_angstrom": 12.125, "positions_angstrom": {"Bi": [[10.031, 7.114, 0.503], [4.707, 4.002, 9.002], [10.669, 8.835, 3.709], [7.639, 6.705, 3.413], [10.814, 6.677, 6.312], [4.657, 6.595, 11.623], [2.16, 8.882, 6.942], [10.516, 1.156, 8.564], [4.435, 12.069, 2.199], [11.068, 2.703, 5.51], [1.23, 0.203, 5.153], [9.251, 11.709, 1.724], [3.333, 9.926, 11.644], [0.435, 11.586, 10.781], [8.302, 0.434, 5.14], [0.955, 5.54, 3.74], [8.221, 6.85, 9.44], [6.508, 0.974, 10.846], [1.197, 4.543, 0.116], [4.658, 4.472, 2.818], [0.998, 11.284, 1.977], [1.945, 6.416, 9.348]], "Hf": [[7.294, 11.561, 7.975], [1.348, 7.994, 1.453], [7.719, 4.742, 12.042], [2.158, 4.241, 6.736], [9.888, 2.341, 12.077], [9.099, 10.654, 10.655], [7.863, 8.549, 6.54], [4.779, 10.781, 5.921]], "La": [[5.416, 9.124, 9.079], [5.149, 6.204, 6.113], [7.647, 2.728, 2.636], [10.885, 10.173, 7.279], [7.055, 8.981, 0.903], [5.082, 2.384, 5.658], [7.974, 3.38, 8.021], [2.893, 0.3, 8.333], [4.152, 8.611, 3.17], [11.081, 4.534, 9.542]], "O": [[8.883, 8.456, 2.5], [6.897, 5.08, 10.164], [7.916, 9.925, 9.152], [6.348, 0.142, 6.074], [4.807, 10.809, 3.948], [0.995, 2.82, 5.805], [6.183, 2.301, 9.208], [10.129, 0.229, 11.738], [9.577, 8.116, 7.703], [7.937, 6.575, 0.775], [6.277, 4.319, 1.307], [9.149, 5.367, 8.213], [9.275, 8.861, 11.577], [9.475, 5.666, 10.985], [3.449, 2.748, 7.693], [2.231, 7.096, 3.241], [12.079, 11.134, 3.916], [5.922, 4.211, 7.19], [3.295, 7.716, 0.706], [2.43, 0.249, 3.172], [7.775, 2.464, 11.854], [1.194, 10.801, 6.78], [11.311, 6.715, 4.03], [9.179, 7.61, 5.217], [2.186, 10.83, 9.861], [0.507, 6.106, 1.425], [5.19, 2.496, 3.29], [3.806, 7.583, 9.92], [8.17, 0.235, 9.754], [9.798, 1.617, 1.898], [0.611, 0.924, 9.178], [9.682, 2.643, 9.935], [3.621, 4.312, 5.221], [7.74, 2.521, 5.033], [11.635, 8.784, 1.822], [3.715, 10.236, 7.68], [9.212, 3.995, 1.055], [1.149, 5.792, 5.868], [11.119, 0.692, 6.106], [0.339, 5.932, 10.906], [10.561, 3.086, 7.494], [6.08, 8.22, 11.141], [3.674, 0.347, 6.084], [1.315, 9.348, 12.012], [6.681, 7.344, 7.744], [3.78, 8.802, 5.544], [11.64, 3.262, 11.674], [7.526, 0.353, 2.793], [6.288, 9.883, 6.969], [2.914, 5.149, 10.778], [6.097, 5.062, 4.205], [8.469, 1.038, 7.328], [6.628, 7.849, 5.001], [10.921, 10.617, 9.642], [5.566, 11.676, 9.03], [4.929, 10.105, 1.353], [8.704, 10.49, 6.497], [7.827, 11.167, 0.12], [2.099, 9.603, 2.519], [2.853, 11.762, 0.542], [3.469, 5.642, 7.758], [11.975, 8.451, 6.282], [5.923, 7.394, 2.334], [1.044, 4.583, 8.422]]}}, "run_times": ["r²SCAN response to a field in our DFT code, 8 runs (96 to 104 atoms): 43 to 55 s each on one H100.", "r²SCAN+rVV10 relaxation in our DFT code, 4 runs (96 to 104 atoms): 111 to 319 s each on 8 vCPUs (AMD EPYC, Intel Xeon).", "r²SCAN+rVV10 force constants in our DFT code, along moves proposed by the learned potential PET-MAD-S 1.6, 4 runs (96 to 104 atoms): 187 to 635 s each on 8 vCPUs (AMD EPYC, Intel Xeon)."]}